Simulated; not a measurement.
{"formula": "FeZn5", "space_group": "Cm", "property": "electric field gradients and quadrupole couplings", "method": {"name": "r²SCAN", "program": "dft", "known_error": "In our tests on 74 crystals, none a known magnet or with a U, 83 quadrupole couplings lay typically 10% from the measured ones, but small ones can be far off, and in four salts with nearly degenerate d orbitals Fe's Mössbauer splittings were mostly 1.6 to 3 times too large."}, "notes": ["The gradients are for atoms at rest. Vzz is the tensor's principal value of largest size. A coupling is the size of eQVzz/h, for the isotope's tabulated quadrupole moment Q (Stone, IAEA, INDC(NDS)-0833, 2021). A site's number counts its element's sites in the structure's order.", "The gradients are those of the magnetic state, whose order, uneven filling of the orbitals or slight distortion can give a site a gradient or an asymmetry that the structure's symmetry forbids. Where it makes a site's atoms differ, the largest is given. An NQR line leaves out the hyperfine field of that order, which would split it.", "The remaining notes are on the crystal's structure and ground state.", "r²SCAN puts the magnetic metals Cr, Fe and Co too low in energy beside many of their compounds, so one that has been made can seem unstable, most of all where that element is among its competing phases.", "r²SCAN can give a metal moments that are too large, or that the real one lacks, and can choose the wrong order."], "caution": "Some of these results are doubtful; see the notes after them.", "structure": {"cell": {"a": 9.84, "b": 2.647, "c": 6.407, "beta": 103.81}, "sites": [["Fe", "2a", 0, 0, 0], ["Zn", "2a", 0.0589, 0, 0.6326], ["Zn", "2a", 0.3363, 0, 0.6748], ["Zn", "2a", 0.3967, 0, 0.2786], ["Zn", "2a", 0.6668, 0, 0.3383], ["Zn", "2a", 0.7267, 0, 0.9596]], "relaxed_in": "r²SCAN", "starting_structure": "a calculated one from the Alexandria database"}, "values": {"sites": {"Fe": {"Vzz_1e21_V_per_m2": 2.02, "asymmetry": 0.49}, "Zn1": {"Vzz_1e21_V_per_m2": -2.76, "asymmetry": 0.27, "Vzz_axis": "towards a neighbouring Fe", "isotope": "67Zn", "quadrupole_coupling_size_MHz": 8.14, "highest_NQR_line_MHz": 2.41}, "Zn2": {"Vzz_1e21_V_per_m2": 2.24, "asymmetry": 0.76, "Vzz_axis": "at 38° to its shortest bond (to Zn)", "isotope": "67Zn", "quadrupole_coupling_size_MHz": 6.6, "highest_NQR_line_MHz": 1.81}, "Zn3": {"Vzz_1e21_V_per_m2": 2.65, "asymmetry": 0.92, "Vzz_axis": "at 32° to its shortest bond (to Zn)", "isotope": "67Zn", "quadrupole_coupling_size_MHz": 7.81, "highest_NQR_line_MHz": 2.09}, "Zn4": {"Vzz_1e21_V_per_m2": -2.27, "asymmetry": 0.48, "Vzz_axis": "at 56° to its shortest bond (to Zn)", "isotope": "67Zn", "quadrupole_coupling_size_MHz": 6.71, "highest_NQR_line_MHz": 1.93}, "Zn5": {"Vzz_1e21_V_per_m2": -4.72, "asymmetry": 0.21, "Vzz_axis": "along a (towards a neighbouring Fe)", "isotope": "67Zn", "quadrupole_coupling_size_MHz": 13.9, "highest_NQR_line_MHz": 4.14}}}, "ground_state": {"method": "r²SCAN", "program": "dft", "energy_above_hull_meV_per_atom": 31, "magnetic_order": "ferromagnetic", "kind_of_order_is_decided_in_this_method": false}, "notes_on_the_results": {"notes": ["At Fe, a coarser mesh of k-points may change the gradient by up to a quarter, or by 0.04 × 10²¹ V/m² where it is small.", "Where the asymmetry is near 1, Vzz's sign and axis say little.", "The remaining notes are on the crystal's structure and ground state.", "Another structure of this formula, one from Alexandria in space group Cmmm, lies 16 meV per atom below the crystal.", "The magnetic order is undecided, since the lowest states are too close to rank with confidence."]}, "run_times": {"this_property": ["r²SCAN single point with electric field gradients, 2 runs (6 atoms, spin-polarised): 2.5 min (2,700 k-points) and 9.8 min (5,670 k-points) on 16 vCPUs (Intel Xeon)."]}}